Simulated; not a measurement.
{"formula": "Ca2Pd3Bi5", "space_group": "Cmc2_1", "property": "electric field gradients and quadrupole couplings", "method": {"name": "r²SCAN+rVV10", "program": "our DFT code", "known_error": "In our tests on 74 crystals, 83 quadrupole couplings of various elements lay typically 10% from the measured ones, and within 25% four times in five, though small ones can be far off."}, "notes": ["The gradients are for atoms at rest. Vzz is the tensor's principal value of largest size. A coupling is the size of eQVzz/h, for the isotope's tabulated quadrupole moment Q (Stone, IAEA, INDC(NDS)-0833, 2021, and for Bi arXiv:2503.19488). A site's number counts its element's sites in the structure's order. The gradients are calculated with harder PAW data than usual, which can change the gradients at elements other than Bi by about a tenth.", "Spin–orbit coupling is left out, which can move the gradients at and beside Bi. In our tests it moved some heavy elements' by next to nothing, and Bi's in Bi₂Se₃ by over half."], "caution": "Some of these results are doubtful; see the notes after them.", "structure": {"cell": {"a": 4.597, "b": 27.573, "c": 7.838}, "sites": [["Ca", "4a", 0, 0.0234, 0], ["Ca", "4a", 0, 0.33, 0.0336], ["Pd", "4a", 0, 0.1051, 0.7424], ["Pd", "4a", 0, 0.2709, 0.5335], ["Pd", "4a", 0, 0.451, 0.7848], ["Bi", "4a", 0, 0.0972, 0.3714], ["Bi", "4a", 0, 0.2047, 0.8193], ["Bi", "4a", 0, 0.2097, 0.2431], ["Bi", "4a", 0, 0.3814, 0.4996], ["Bi", "4a", 0, 0.4538, 0.1714]], "relaxed_in": "r²SCAN+rVV10", "starting_structure": "a calculated one from the Alexandria database"}, "values": {"sites": {"Ca1": {"Vzz_1e21_V_per_m2": 0.43, "asymmetry": 0.35, "isotope": "43Ca", "quadrupole_coupling_size_MHz": 0.421, "highest_NQR_line_MHz": 0.089}, "Ca2": {"Vzz_1e21_V_per_m2": -1.38, "asymmetry": 0.6, "isotope": "43Ca", "quadrupole_coupling_size_MHz": 1.36, "highest_NQR_line_MHz": 0.281}, "Pd1": {"Vzz_1e21_V_per_m2": -2.6, "asymmetry": 0.92, "isotope": "105Pd", "quadrupole_coupling_size_MHz": 41.6, "highest_NQR_line_MHz": 11.1}, "Pd2": {"Vzz_1e21_V_per_m2": 1.05, "asymmetry": 0.2, "isotope": "105Pd", "quadrupole_coupling_size_MHz": 16.7, "highest_NQR_line_MHz": 4.97}, "Pd3": {"Vzz_1e21_V_per_m2": 4.18, "asymmetry": 0.11, "isotope": "105Pd", "quadrupole_coupling_size_MHz": 66.6, "highest_NQR_line_MHz": 19.9}, "Bi1": {"Vzz_1e21_V_per_m2": 57.8, "asymmetry": 0.13, "Vzz_axis": "at 86° to its shortest bond (to Pd)", "isotope": "209Bi", "quadrupole_coupling_size_MHz": 590, "highest_NQR_line_MHz": 98.1}, "Bi2": {"Vzz_1e21_V_per_m2": -31.7, "asymmetry": 0.6, "Vzz_axis": "at 41° to its shortest bond (to Pd)", "isotope": "209Bi", "quadrupole_coupling_size_MHz": 323, "highest_NQR_line_MHz": 52.3}, "Bi3": {"Vzz_1e21_V_per_m2": 30.3, "asymmetry": 0.14, "Vzz_axis": "along b", "isotope": "209Bi", "quadrupole_coupling_size_MHz": 309, "highest_NQR_line_MHz": 51.4}, "Bi4": {"Vzz_1e21_V_per_m2": 38.4, "asymmetry": 0.08, "Vzz_axis": "at 49° to its shortest bond (to Pd)", "isotope": "209Bi", "quadrupole_coupling_size_MHz": 391, "highest_NQR_line_MHz": 65.2}, "Bi5": {"Vzz_1e21_V_per_m2": 19.9, "asymmetry": 0.35, "Vzz_axis": "towards a neighbouring Pd", "isotope": "209Bi", "quadrupole_coupling_size_MHz": 203, "highest_NQR_line_MHz": 33.4}}}, "ground_state": {"method": "r²SCAN+rVV10", "program": "our DFT code", "energy_above_hull_meV_per_atom": 49, "magnetic_order": "none"}, "notes_on_the_results": {"notes": ["By Löwdin's projections, Bi1's p orbital along the axis of Vzz holds 0.97 electrons, and the two across it 1.23 each on average; Bi2's p orbital along the axis of Vzz holds 1.20 electrons, and the two across it 1.04 each on average; Bi4's p orbital along the axis of Vzz holds 0.95 electrons, and the two across it 1.14 each on average. These counts move charge from anions to cations, so they compare only between sites with like neighbours, and to about 0.03 electron. In our tests such counts followed large changes of a gradient, but not always those of about 10%.", "The gradient at Pd1, Pd2 and Pd3 is what is left of large parts that cancel. In our repeats of gradients over 0.3 × 10²¹ V/m² that passed our other checks, our DFT code's and VASP's sizes differed by over a quarter at 3 of 36 sites of Pd and 12 of 55 of Pt.", "At Ca1, Ca2, Pd1, Pd2 and Pd3, a coarser mesh of k-points may change the gradient by up to a quarter, or by 0.04 × 10²¹ V/m² where it is small.", "Where the asymmetry is near 1, Vzz's sign and axis say little."]}, "run_times": {"this_property": ["Our DFT code, r²SCAN+rVV10 single point with electric field gradients, 2 runs (20 atoms, 800 eV cutoff): 5.8 min (360 k-points) and 6.5 min (288 k-points) on 16 vCPUs (Intel Xeon).", "Our DFT code, r²SCAN+rVV10 single point (20 atoms, 288 k-points): 2.4 min on 16 vCPUs (Intel Xeon).", "Together these used 3.9 vCPU-hours."]}}